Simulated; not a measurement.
{"formula": "SrY2O4", "space_group": "Fd-3m", "property": "point defect", "of": {"defect": "interstitial Y"}, "method": {"name": "HSE06 supercell at one k-point, with the atoms held where r²SCAN left them after a search in PBEsol, and corrected for its size", "program": "VASP 6.6.1, with our DFT code for the band gap and the permittivities, and pydefect 0.10.1 for the correction"}, "notes": ["Each charge's spin was chosen at a k-point that splits degenerate levels, and in PBEsol unless another came close there, so a higher one may be the true one. Only its likeliest places were calculated, so a lower one may have been missed. Only the nearest neighbours are listed, so longer bonds may be left out.", "The remaining notes are on the crystal's structure and ground state.", "The gap in r²SCAN is typically 20 to 30% too narrow, by our tests."], "caution": "Some of these results are doubtful; see the notes after them.", "values": {"host_band_gap_eV": 5.28, "stable_charges": [3, 2, 1, 0], "further_charges_may_be_stable": true, "transition_levels": [{"charges": "+3/+2", "above_valence_band_eV": 4.31, "below_conduction_band_eV": 0.97}, {"charges": "+2/+1", "above_valence_band_eV": 5.15, "below_conduction_band_eV": 0.12}, {"charges": "+1/0", "above_valence_band_eV": null, "below_conduction_band_eV": null}]}, "structure": {"origin_choice": 2, "cell": {"a": 9.78}, "sites": [["Sr", "8a", 0.125, 0.125, 0.125], ["Y", "16d", 0.5, 0.5, 0.5], ["O", "32e", 0.2669, 0.2669, 0.2669]], "relaxed_in": "r²SCAN", "starting_structure": "a calculated one from the Open Quantum Materials Database"}, "ground_state": {"method": "r²SCAN", "program": "our DFT code", "energy_above_hull_meV_per_atom": 26, "magnetic_order": "none"}, "notes_on_the_results": {"notes": ["Charges from +3 to −3 were calculated, in a supercell of 56 atoms whose images lie 9.8 Å apart. There, at one mean-value k-point, away from Γ, VASP relaxed 21 defect structures with PBEsol, and then, with r²SCAN, the best at each charge that the defect held. A relaxation stops, often at its first step in the second functional, once it is predicted to gain under 4 meV more in the first or 8 meV in the second, and that gain is counted. One that runs out of steps may have up to 50 meV left. The size correction (after Kumagai and Oba) uses a static permittivity of 13.0.", "VASP then ran HSE06 on four of the defect's structures and on the perfect cell, with the atoms held. Those are the states that were stable in r²SCAN or might become so, and the hybrid hasn't tested any other charge. The valence-band top is the perfect cell's highest level, moved by r²SCAN's step from its k-point to the true top, and the gap of 5.3 eV is HSE06's by our DFT code.", "As the Fermi level rises through the gap, the defect's charge goes from +3 to +2, then +1, then 0. (+3/+2) lies 4.31 eV above the valence-band top and 0.97 eV below the conduction-band bottom. (+2/+1) lies 5.15 eV above the valence-band top and 0.12 eV below the conduction-band bottom. (+1/0) isn't settled: at a charge of 0, its electron might trap itself in so polar a crystal, and no distortion that would trap it was calculated. It isn't known whether the defect can turn negative.", "Counting from the valence-band top, the study from r²SCAN's energies, in the same gap, has (+3/+2) at 4.25 eV; (+2/+1) at 4.98 eV; (+1/0) not settled.", "At a charge of +3, it has 6 O at 2.18 to 2.53 Å, and one Sr atom has moved 1.7 Å away from it. At a charge of +2, with one unpaired electron and 59% of the atoms' spin on one Y, it has 6 O at 2.23 to 2.61 Å, and one Sr atom has moved 1.6 Å away from it. At a charge of +1, it has 6 O at 2.22 to 2.54 Å, and one Sr atom has moved 1.6 Å away from it.", "These further numbers aren't settled. By HSE06's own states, at +3, +2, +1 and 0, (+1/0) lies 0.03 eV inside the conduction band. The energy of so spread an electron depends on the cell. At its one k-point, the perfect crystal's lowest empty level lies 0.54 eV above the conduction-band bottom, and the electron gains up to 0.14 eV by exchange with itself.", "HSE06 often makes so wide a gap too narrow, by a few tenths of an eV or, in the widest, by over 2 eV, so levels may lie further from one edge or both than is given, and one just inside the true gap may be missed.", "The remaining notes are on the crystal's structure and ground state.", "The crystal lies 26 meV per atom above another structure of this formula, a measured one (COD 2002282) in space group Pnma."], "on_the_method": {"known_error": "This sort of defect wasn't checked systematically, but donors' levels deeper than 0.1 eV were 0.3 eV from measured ones on average, and anion vacancies' 0.5 eV."}}, "run_times": {"this_property": ["Our DFT code, r²SCAN single point (14 atoms, 4×4×4 k-mesh): 7 s on 4 vCPUs (AMD EPYC).", "Our DFT code, HSE06 single point with band energies (14 atoms, 3×3×3 k-mesh, bands at 1 k-point): 18 s on 16 vCPUs (AMD EPYC).", "Our DFT code, r²SCAN single point with band energies (14 atoms, 5×5×5 k-mesh, bands at 4 k-points): 9 s on 4 vCPUs (AMD EPYC).", "Our DFT code, r²SCAN DFPT Γ-point phonons, permittivity and Born charges with their ground state (14 atoms, 4×4×4 k-mesh, further k-points of its own for the field's response): 29 s on 16 vCPUs (AMD EPYC).", "pydefect, finite-size charge corrections, 28 runs: 2 to 3 s each on 4 vCPUs, summing to 60 s.", "Its runs, timed or not, include those on the perfect crystal, and the semilocal search for the defect's structures."]}}